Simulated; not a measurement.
{"formula": "Mg2Rh5GaSi2", "space_group": "P4/mbm", "property": "Bader charges", "method": {"name": "r²SCAN, with Bader's analysis of the density", "program": "our DFT code", "known_error": "In our tests on over 100 crystals, our DFT code's and VASP's mean charges of an element differed by 0.01 e in the median, and by about 0.3 e at most, in perchlorates, where our DFT code's match a calculation with all the electrons."}, "notes": ["Sites are numbered by element in the order of the structure's list, and are given only where an element's atoms differ by 0.05 e or more.", "A Bader charge is not an oxidation state: in a salt it's usually smaller, and in an alloy it also counts how the atoms share the space.", "Our own script averages the atoms' charges, and gives any maximum of the density on a bond between two like atoms of a non-metal or metalloid to those atoms.", "Electrons between the atoms, as in an electride, count as an atom's unless the density has a maximum there."], "values": {"mean_charges_e": {"Mg": 1.64, "Rh": -1.13, "Ga": 0.47, "Si": 0.94}, "charges_of_unlike_sites_e": {"Rh1": -1.34, "Rh2": -1.07}, "mean_basin_volumes_Å3": {"Mg": 5.7, "Rh": 20.3, "Ga": 12.5, "Si": 10.0}}, "structure": {"cell": {"a": 9.546, "c": 3.191}, "sites": [["Mg", "4g", 0.1707, 0.6707, 0], ["Rh", "2c", 0, 0.5, 0.5], ["Rh", "8j", 0.0734, 0.2028, 0.5], ["Ga", "2a", 0, 0, 0], ["Si", "4g", 0.3699, 0.8699, 0]], "relaxed_in": "r²SCAN", "starting_structure": "a calculated one from the Alexandria database"}, "ground_state": {"method": "r²SCAN", "program": "our DFT code", "energy_above_hull_meV_per_atom": 20, "magnetic_order": "none"}, "run_times": {"this_property": ["Our DFT code, r²SCAN single point with Bader charges (20 atoms, 324 k-points): 16 s on 16 vCPUs (AMD EPYC)."]}}